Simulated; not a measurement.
{"material": "I4/mcm W₅Si₃(110) on P6₃/mmc Ti(10-10)", "family": "joints between two conductors", "design": {"substrate": "Ti", "film": "W5Si3", "fit": 1}, "method": "One abrupt interface between two stoichiometric slabs in vacuum, at 0 K, with the film strained to the substrate. Indices are on the axes of each space group's standard setting. Each crystal was relaxed beforehand in r²SCAN+rVV10 in VASP. The learned potential PET-MAD ranked its faces and endings, and with D3 chose the arrangement, and but for magnetic metals and some other magnets set the film's thinning and inner displacements and each slab's far face, which DFT holds as they are. r²SCAN+rVV10 in our DFT code (PAW, 480 eV, dipole correction) relaxed up to 6 Å on each side of the interface, and the same atoms of each slab alone, for up to three pairs of endings. The values are those of the pair with the highest work of separation less the cost of its two cuts, which is the potential's less what the bare slabs gain in DFT.", "check_against_measurements": {"summary": "The works were compared with published values for 30 pairs. The 6 pairs of solid elements, whose values rest on estimated surface energies, were 0.27 J/m² off (root mean square), but the 24 of a metal on a carbide, nitride or boride, mostly measured as liquid drops and then raised by 28% (the median by which the solid metals' calculated surface energies exceed their liquids' measured surface tensions), were 1.3 J/m² too high on average, and their differences hardly beat predicting none (1.15 against 1.26 J/m²). The work functions of 41 faces, nearly all of elements, were 0.31 eV off, and 0.11 eV too low on average. Works between other compounds, and the distance, are unchecked. About a fifth of the library was added after this comparison: most of its magnets, ordered alloys and semimetals, every crystal of over 24 atoms, and those with Pr, Nd or a noble gas.", "properties": {"work of separation": {"bar": "missed, with an error in a change of 1.18 J/m², against a bar of 0.45 and 1.44 for predicting no change", "least_change_taken_as_resolved": "1.45 J/m²"}, "contact potential": {"bar": "missed, with an error in a change of 0.41 eV, against a bar of 0.30 and 0.82 for predicting no change", "least_change_taken_as_resolved": "0.45 eV"}}}, "warnings": ["Nothing tests how far the two crystals would react in time, or whether this interface could be grown. Other faces, endings or oxygen contents can give very different values."], "caution": "Some of these results are doubtful; see the notes after them.", "substrate": {"formula": "Ti", "space_group": "P6_3/mmc", "lattice_lengths_A": [2.93, 2.93, 4.638], "face": "(10-10)", "cells_in_the_ending": 1, "outer_planes_before_relaxing": "Ti, Ti at 0.8 Å, Ti at 2.5 Å", "bare_work_function_eV": 4.0}, "film": {"formula": "W5Si3", "space_group": "I4/mcm", "lattice_lengths_A": [9.595, 9.595, 4.925], "face": "(110)", "cells_in_the_ending": 1, "outer_planes_before_relaxing": "Si₂, W₂Si at 1.0 Å, W₂ at 2.0 Å", "on_the_relaxed_bare_face": "each element's outermost atom lies at a depth of 0.0 Å for Si and 1.1 Å for W", "note": "The lattice lengths are the unstrained crystal's, and the bare levels the strained film's.", "bare_work_function_eV": 4.84}, "fit": "2 cells of W₅Si₃(110) on 5 of Ti(10-10), with [1-1-1] along [2-423], in 67.9 Å² and 114 atoms; the film is strained by +3.5% and −1.8% in the plane and −0.6% along its normal", "values": {"work_of_separation_J_per_m2": 5.08, "shortest_distance_across_A": 2.51, "contact_potential_eV": 0.84}, "standard_errors": {}, "definitions": {"work_of_separation_J_per_m2": "The energy to part the interface into two relaxed slabs, with the film still strained.", "shortest_distance_across_A": "The shortest distance between an atom of the substrate and one of the film.", "contact_potential_eV": "The film's work function less the substrate's, on the bare faces that join."}, "search": ["the learned potential PET-MAD, with D3's dispersion, relaxed 30 placings of 3 pairs of endings, and has a work of separation of 5.41 J/m² for this one", "Ti ends, before relaxing and in one cell of its face, in Ti, Ti at 0.8 Å, Ti at 2.5 Å", "W₅Si₃ ends, before relaxing and in one cell of its face, in Si₂, W₂Si at 1.0 Å, W₂ at 2.0 Å"], "other_endings": ["in the same DFT with W₅Si₃ ending in W₂Si, W₂ at 1.0 Å, W₂Si₂ at 2.4 Å, which ranks 0.24 J/m² behind: contact potential +0.66 eV and work of separation 4.79 J/m², with a bare work function of 4.65 eV for W₅Si₃ and Si–Ti nearest across (its joined cell's furthest atom, of Ti, moved 0.82 Å)", "in the same DFT with W₅Si₃ ending in Si, W₂Si at 1.0 Å, W₂ at 2.0 Å (the cut goes through a plane of Si₂, and leaves it partly filled, with Si), which ranks 0.50 J/m² behind: contact potential +0.96 eV and work of separation 4.71 J/m², with a bare work function of 4.96 eV for W₅Si₃ and Si–Ti nearest across (its joined cell's furthest atom, of Ti, moved 0.89 Å)"], "bonding": "shortest distance across 2.51 Å (Si–Ti, the film's atom first); contacts within 1.17 times their covalent radii and 0.7 Å of both atoms' shortest: Si–Ti 29.4 per nm² at 2.51–2.64 Å, W–Ti 29.4 per nm² at 2.88–3.22 Å", "structure": {"cell_A": [[-5.86, 4.638, 0.0], [-2.93, -9.275, 0.0], [0.0, 0.0, 38.4]], "symbols": "Ti Ti Ti Ti Ti Ti Ti Ti Ti Ti Ti Ti Ti Ti Ti Ti Ti Ti Ti Ti Ti Ti Ti Ti Ti Ti Ti Ti Ti Ti Ti Ti Ti Ti Ti Ti Ti Ti Ti Ti Ti Ti Ti Ti Ti Ti Ti Ti Ti Ti W W Si W W W W Si Si W W Si W W Si Si W W Si W W W W Si Si W W Si W W Si Si W W Si W W W W Si Si W W Si W W Si Si W W Si W W W W Si Si W W Si W W Si Si", "substrate_atoms": 50, "positions_from_the_learned_potential_A": [[-2.94, -1.16, 7.0], [-4.4, -3.48, 7.8], [-4.4, -1.16, 9.38], [-5.86, -3.47, 10.2], [-2.93, -1.16, 11.89], [-4.39, -3.48, 12.74], [-4.44, -1.15, 14.44], [-5.88, -3.45, 15.3], [-3.65, -1.19, 17.22], [-5.76, -2.92, 17.96], [-5.87, -5.79, 7.0], [-4.4, 1.16, 7.8], [-4.4, 3.48, 9.38], [-5.86, 1.16, 10.2], [-5.86, -5.8, 11.89], [-4.39, 1.16, 12.74], [-7.23, -5.82, 14.36], [-5.76, 1.29, 15.02], [-5.14, -5.78, 17.22], [-4.35, 1.65, 17.9], [-5.87, 3.48, 7.0], [-1.47, -3.48, 7.8], [-1.47, -1.16, 9.38], [-2.93, -3.47, 10.2], [-5.86, 3.48, 11.89], [-1.46, -3.48, 12.74], [-1.58, -1.14, 14.36], [-2.9, -3.51, 15.3], [-7.61, -4.98, 16.93], [-1.18, -1.98, 16.93], [-2.94, -5.79, 7.0], [-1.47, 1.16, 7.8], [-4.4, -5.79, 9.38], [-2.93, 1.16, 10.2], [-2.93, -5.8, 11.89], [-4.39, -8.12, 12.74], [-4.36, -5.81, 14.45], [-2.94, 1.15, 15.5], [-3.03, -4.03, 17.96], [-1.51, 0.67, 17.89], [-5.87, -1.16, 7.0], [-7.33, -3.48, 7.8], [-7.33, -1.16, 9.38], [-2.93, -8.11, 10.2], [-5.86, -1.16, 11.89], [-7.32, -3.48, 12.74], [-7.33, -1.16, 14.4], [-3.05, -8.25, 15.03], [-6.21, -0.31, 16.89], [-2.58, -6.64, 16.89], [-5.6, -3.08, 31.16], [-3.2, -3.87, 31.16], [-3.66, -1.16, 31.4], [-1.44, -1.9, 30.33], [-5.88, -0.42, 30.33], [-4.74, -4.65, 28.96], [-4.04, -2.31, 28.96], [-6.68, -2.73, 28.98], [-2.1, -4.23, 28.98], [-5.96, -0.36, 27.66], [-1.36, -1.96, 27.66], [-3.66, -1.16, 26.69], [-3.06, -3.95, 26.62], [-5.72, -3.01, 26.62], [-6.59, 1.16, 25.63], [-5.86, 3.48, 25.62], [-4.98, -0.69, 24.63], [-2.33, -1.63, 24.63], [-4.39, -3.48, 24.53], [-2.08, -4.29, 23.61], [-6.7, -2.67, 23.61], [-4.03, -2.31, 22.28], [-4.76, -4.64, 22.28], [-5.87, -0.39, 22.23], [-1.45, -1.93, 22.22], [-6.66, -2.68, 20.95], [-2.12, -4.27, 20.94], [-4.39, -3.47, 20.01], [-2.44, -1.59, 19.81], [-4.91, -0.69, 19.83], [-5.86, 3.48, 18.98], [-6.61, 1.17, 18.95], [-4.14, 1.56, 31.16], [-1.73, 0.76, 31.16], [-5.12, -5.8, 31.4], [-2.9, -6.54, 30.33], [-7.34, -5.06, 30.33], [-3.28, -0.01, 28.96], [-5.51, -6.95, 28.96], [-5.21, 1.9, 28.98], [-0.64, 0.4, 28.98], [-7.42, -5.0, 27.66], [-2.82, -6.6, 27.66], [-5.12, -5.8, 26.69], [-1.6, 0.69, 26.62], [-4.26, 1.63, 26.62], [-8.06, -3.48, 25.63], [-7.32, -1.16, 25.62], [-6.45, -5.33, 24.63], [-3.8, -6.26, 24.63], [-2.93, 1.16, 24.53], [-0.61, 0.34, 23.61], [-5.24, 1.98, 23.61], [-5.49, -6.95, 22.27], [-3.29, -0.0, 22.27], [-7.33, -5.03, 22.22], [-2.91, -6.57, 22.23], [-5.19, 1.96, 20.94], [-0.66, 0.36, 20.93], [-2.93, 1.16, 19.96], [-3.87, -6.26, 19.83], [-6.34, -5.36, 19.81], [-7.32, -1.16, 18.98], [-8.04, -3.48, 18.95]], "relaxed_positions_A": [[-2.94, -1.16, 7.0], [-4.4, -3.48, 7.8], [-4.4, -1.16, 9.38], [-5.86, -3.47, 10.2], [-2.93, -1.16, 11.89], [-4.39, -3.48, 12.74], [-4.44, -1.16, 14.45], [-5.88, -3.46, 15.29], [-3.62, -1.2, 17.24], [-5.74, -2.89, 17.97], [-5.87, -5.79, 7.0], [-4.4, 1.16, 7.8], [-4.4, 3.48, 9.38], [-5.86, 1.16, 10.2], [-5.86, -5.8, 11.89], [-4.39, 1.16, 12.74], [-7.23, -5.84, 14.36], [-5.79, 1.26, 15.06], [-5.16, -5.77, 17.24], [-4.34, 1.64, 17.9], [-5.87, 3.48, 7.0], [-1.47, -3.48, 7.8], [-1.47, -1.16, 9.38], [-2.93, -3.47, 10.2], [-5.86, 3.48, 11.89], [-1.46, -3.48, 12.74], [-1.56, -1.12, 14.36], [-2.91, -3.49, 15.29], [-7.61, -5.02, 16.95], [-1.17, -1.94, 16.95], [-2.94, -5.79, 7.0], [-1.47, 1.16, 7.8], [-4.4, -5.79, 9.38], [-2.93, 1.16, 10.2], [-2.93, -5.8, 11.89], [-4.39, -8.12, 12.74], [-4.36, -5.8, 14.45], [-2.93, 1.16, 15.45], [-3.05, -4.07, 17.97], [-1.52, 0.68, 17.89], [-5.87, -1.16, 7.0], [-7.33, -3.48, 7.8], [-7.33, -1.16, 9.38], [-2.93, -8.11, 10.2], [-5.86, -1.16, 11.89], [-7.32, -3.48, 12.74], [-7.33, -1.16, 14.41], [-3.0, -8.22, 15.06], [-6.16, -0.34, 16.97], [-2.62, -6.61, 16.97], [-5.6, -3.08, 31.22], [-3.2, -3.87, 31.22], [-3.66, -1.16, 31.46], [-1.44, -1.9, 30.39], [-5.88, -0.42, 30.39], [-4.75, -4.65, 29.02], [-4.04, -2.31, 29.02], [-6.68, -2.73, 29.04], [-2.1, -4.23, 29.04], [-5.96, -0.36, 27.72], [-1.36, -1.96, 27.72], [-3.66, -1.16, 26.75], [-3.06, -3.95, 26.68], [-5.72, -3.01, 26.68], [-6.59, 1.16, 25.68], [-5.86, 3.48, 25.68], [-4.98, -0.69, 24.69], [-2.33, -1.62, 24.69], [-4.39, -3.48, 24.59], [-2.07, -4.3, 23.66], [-6.72, -2.66, 23.66], [-4.02, -2.31, 22.34], [-4.76, -4.64, 22.34], [-5.86, -0.39, 22.28], [-1.45, -1.92, 22.26], [-6.66, -2.69, 21.0], [-2.12, -4.26, 21.0], [-4.39, -3.48, 20.05], [-2.45, -1.6, 19.84], [-4.92, -0.69, 19.87], [-5.86, 3.48, 19.03], [-6.62, 1.18, 18.99], [-4.14, 1.56, 31.22], [-1.73, 0.76, 31.22], [-5.13, -5.8, 31.46], [-2.9, -6.54, 30.39], [-7.35, -5.06, 30.39], [-3.28, -0.01, 29.02], [-5.51, -6.95, 29.02], [-5.22, 1.91, 29.04], [-0.64, 0.41, 29.04], [-7.43, -5.0, 27.72], [-2.82, -6.6, 27.72], [-5.12, -5.8, 26.75], [-1.6, 0.69, 26.68], [-4.26, 1.63, 26.68], [-8.06, -3.48, 25.68], [-7.32, -1.16, 25.68], [-6.45, -5.33, 24.69], [-3.8, -6.26, 24.69], [-2.93, 1.16, 24.59], [-0.6, 0.34, 23.66], [-5.25, 1.98, 23.66], [-5.49, -6.95, 22.33], [-3.29, 0.0, 22.33], [-7.33, -5.03, 22.26], [-2.92, -6.56, 22.28], [-5.19, 1.95, 20.99], [-0.66, 0.37, 20.99], [-2.93, 1.16, 20.01], [-3.86, -6.26, 19.87], [-6.33, -5.35, 19.84], [-7.32, -1.16, 19.04], [-8.02, -3.49, 18.99]], "largest_force_eV_per_A": 0.035}, "notes_on_the_results": {"warnings": ["The joined cell has rearranged, moving an atom of Ti in Ti by 2.1 Å, and another search could end elsewhere."]}, "run_times": ["structure search with the learned potential PET-MAD and D3 (114 atoms): 151 s on 16 vCPUs (Intel Xeon).", "r²SCAN+rVV10 relaxation of a slab in our DFT code, 7 runs (50 to 114 atoms): 78 to 284 s each on 16 vCPUs (Intel Xeon).", "r²SCAN+rVV10 single point of a slab in our DFT code, 7 runs (50 to 114 atoms): 55 to 435 s each on 16 vCPUs (AMD EPYC, Intel Xeon)."]}